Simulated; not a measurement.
{"what": "The least recoil energy that knocks Hf off a surface, as in sputtering and in the ion step of plasma atomic layer etching", "surface": "bare monoclinic HfO₂(-111), then modified (O replaced by 2 F: 1 in the cell, or 0.8 per nm²)", "kick": "It's given to the Hf atom, along the outward normal.", "series": "Other records change the material, its ending, the modifier, its coverage, the kicked atoms or the angle.", "method": "Born–Oppenheimer molecular dynamics in plane-wave PAW DFT, with r²SCAN in VASP, a cutoff of 400 eV and no dipole correction. It has Γ alone, Gaussian smearing of 0.08 eV, whose free energy it follows, and the PAW files F, Hf_pv and O.", "search": "The kicked atoms are given one common velocity, and the rest start still, at 0 K. Velocity Verlet moves them on VASP's forces, with no thermostat and a time step that keeps each move under about 0.1 Å. As bonds stretch, the electrons are solved again from spin-polarised starts, and a lower state is taken. A trial near the threshold then goes back to about where that state became the lower. The energy that it still gains is added to the outward motion of the kicked atoms and their ligands. A trial ends once the leading atom has turned back, or has come clear, with whatever it carries, by 2.5 Å more than the covalent radii's sum and at least 4 Å, or by 0.8 Å less once it's over the whole slab and pulled by under 0.2 eV/Å. One that does neither in 1.6 ps or 700 steps, or that nears the slab's next image, counts as not leaving. One that is clear counts as leaving if it has energy to spare. That is its kinetic energy along the normal, less the binding that remains and the numerical drift of the total energy, of which a hot molecule, or one with atoms that weren't kicked, is charged only its rise's share. The binding comes from the slab and the fragment calculated apart, each neutral and as it stands. Kicks are tried until one that takes it off and one that doesn't lie within 6%. That assumes that a stronger kick never does less, which can fail where the atom runs into others or can take them with it. Where that seemed likely, a weaker kick was tried too.", "limits": "This is one site and one direction, and counts only the first flight. What leaves is taken to be neutral, and the electrons stay in their lowest state that was found. Their total spin is free to change, which a real flight may be too quick for, and would then cost more. There are no vibrations, which would spread the threshold, and no spin–orbit coupling, which would lower it for a heavy open-shell atom. It isn't the ion energy at which sputtering begins, since an ion passes on only part of its energy, and that has to be turned outwards.", "check_against_measurements": "Three thresholds in r²SCAN were checked against electron-beam damage. A threshold's largest part is the energy to free an atom, which was checked by 24 elements' cohesive energies, without zero-point or spin–orbit terms. In r²SCAN those are a mean of 0.36 eV (6%) off, and the differences between elements 0.51 eV (25%), of which 94% have the right sign. The three thresholds meet the marks that were set beforehand, and those differences miss theirs, of 20%. Neither check has a surface of this sort, so it's unchecked.", "slab": "Hf₃₆F₂O₇₁, over 131 Å². The slab was cut from the bulk crystal, with 3 trilayers, of which the lowest is held. Its back is bare and relaxed. The modified layer is the lowest, in r²SCAN+rVV10 in our DFT code, of those that learned potentials proposed after 5,792 trial structures. A plasma leaves a layer that is less ordered, and often thicker. Its lattice is r²SCAN+rVV10's, from our DFT code. Its free atoms were relaxed in r²SCAN in VASP, to a largest force of 0.04 eV/Å.", "threshold_in_r²SCAN": {"eV": 20.2, "between_eV": [20.18, 21.29], "found": "where the spare energy vanishes, by interpolation", "the_Hf_leaves_just_above_it_as": "HfF₂O", "note": "After a kick of 20.18 eV, HfF₂O comes clear, but too slowly along the normal to get away. It then still has 1.4 eV of sideways motion, and wasn't followed further, so it might bounce off, and a kick under this threshold remove it in the end."}, "the_kicked_atoms": {"about": "In r²SCAN, before the kick. Bonds are judged by distance, up to 1.25 times the covalent radii's sum, but none is counted between a compound's cations, and only one for an H on a non-metal. Bader's charges scatter by about 0.1 e between like atoms.", "kicked_mass_Da": 178.5, "depth_of_the_Hf_under_the_highest_atom_Å": 1.23, "bonds_to_the_rest_Å": {"Hf–O": [2.0, 2.07, 2.13, 2.17, 2.18], "Hf–F": [2.14, 2.78]}, "in_the_way": "Going straight, a kicked Hf would pass 1.92 Å from F 108. They're 2.14 Å apart at rest, and their covalent radii sum to 2.32. That atom is carried off too.", "Bader_charges_e": {"the_kicked_Hf": 2.67, "mean_of_the_atoms_that_hold_it": {"F": -0.76, "O": -1.3}}, "the_slab's_gap_on_these_k_points_eV": 4.59}, "frozen_removal_energy": {"about": "The energy to take the kicked atoms far away with every atom frozen, theirs and the slab's, as single points on the r²SCAN structure. The slab and the free atoms are each neutral, and each the lowest that a few starting spins led to. The other methods start from r²SCAN's electronic states, and only rVV10 has long-range dispersion. Nothing relaxes, so it's more than a desorption energy.", "eV": {"r²SCAN": 25.57, "r²SCAN+rVV10": 25.9, "PBEsol": 25.48, "RPBE": 23.1, "HSE06": 25.58}, "the_methods": "agree that it costs energy", "spread_eV": 2.8, "spread_%_of_r²SCAN's": 10.9, "moments_in_r²SCAN_μB": {"free Hf": 2, "the slab that is left": 4.0}}, "trials_in_r²SCAN": [{"kick_eV": 18.13, "outcome": "the Hf turned back", "after_fs": 262, "steps_calculated": 108, "highest_rise_Å": 3.65, "drift_of_the_total_energy_%_of_the_kick": 3.2}, {"kick_eV": 20.18, "outcome": "HfF₂O comes clear, but would fall back", "after_fs": 542, "steps_calculated": 221, "highest_rise_Å": 5.41, "binding_that_remains_eV": -0.09, "spare_eV": -0.01, "drift_of_the_total_energy_%_of_the_kick": 5.0}, {"kick_eV": 21.29, "outcome": "HfF₂O leaves", "after_fs": 337, "steps_calculated": 148, "highest_rise_Å": 5.23, "kinetic_energy_along_the_normal_eV": 0.61, "binding_that_remains_eV": 0.12, "spare_eV": 0.25, "drift_of_the_total_energy_%_of_the_kick": 2.9}, {"kick_eV": 22.46, "outcome": "HfF₂O leaves", "after_fs": 241, "steps_calculated": 109, "highest_rise_Å": 4.95, "kinetic_energy_along_the_normal_eV": 1.22, "binding_that_remains_eV": 0.29, "spare_eV": 0.68, "drift_of_the_total_energy_%_of_the_kick": 2.2}, {"kick_eV": 25.0, "outcome": "HfF₂O leaves", "after_fs": 219, "steps_calculated": 108, "highest_rise_Å": 5.16, "kinetic_energy_along_the_normal_eV": 2.31, "binding_that_remains_eV": 0.26, "spare_eV": 1.77, "drift_of_the_total_energy_%_of_the_kick": 2.1}, {"kick_eV": 32.07, "outcome": "HfF₂O₂ comes clear, but would fall back", "after_fs": 211, "steps_calculated": 123, "highest_rise_Å": 5.67, "kinetic_energy_along_the_normal_eV": 3.13, "binding_that_remains_eV": 3.09, "spare_eV": -0.25, "gained_by_changes_of_spin_state_eV": 0.03, "drift_of_the_total_energy_%_of_the_kick": 1.8}, {"kick_eV": 33.83, "outcome": "HfF₂O₂ leaves", "after_fs": 188, "steps_calculated": 115, "highest_rise_Å": 5.59, "kinetic_energy_along_the_normal_eV": 5.51, "binding_that_remains_eV": 2.92, "spare_eV": 2.31, "gained_by_changes_of_spin_state_eV": 0.01, "drift_of_the_total_energy_%_of_the_kick": 1.5}, {"kick_eV": 36.1, "outcome": "HfF₂O₂ leaves", "after_fs": 186, "steps_calculated": 119, "highest_rise_Å": 5.93, "kinetic_energy_along_the_normal_eV": 7.3, "binding_that_remains_eV": 2.58, "spare_eV": 4.39, "gained_by_changes_of_spin_state_eV": 0.04, "drift_of_the_total_energy_%_of_the_kick": 1.6}], "the_slowest_flight_that_left": {"about": "In r²SCAN, after the kick of 21.29 eV. The rise, the kinetic energy and the pull are along the normal, for the centre of mass of the kicked atoms with any ligands that hung on them, less any that have broken away. Their moment is that within the PAW spheres, which hold only part of it.", "columns": ["fs", "rise_Å", "kinetic_energy_eV", "the_cell's_potential_energy_eV", "pull_back_eV_per_Å", "moment_μB"], "rows": [[10.62, 0.5, 19.51, 1.71, 5.99, 0.0], [22.88, 1.04, 15.68, 4.69, 7.78, 0.0], [36.81, 1.57, 11.43, 7.25, 8.03, 0.0], [50.47, 2.01, 7.85, 9.9, 8.28, 0.0], [72.42, 2.54, 3.7, 12.07, 6.8, 0.0], [103.74, 3.01, 1.22, 12.65, 0.27, 0.0], [153.06, 3.52, 0.84, 15.38, -1.0, 0.0], [190.96, 4.02, 2.53, 13.54, 2.43, 0.0], [229.45, 4.52, 1.15, 15.41, 3.21, 0.0], [303.15, 5.01, 0.48, 14.87, 0.22, 0.0]], "hardest_pull_eV_per_Å": 8.28, "at_a_rise_of_Å": 2.01, "as_HfF₂O_comes_clear": {"angle_from_the_normal_deg": 56, "kinetic_energy_of_its_sideways_motion_eV": 1.32, "kinetic_energy_of_its_rotation_and_vibration_eV": 1.57, "kinetic_energy_of_the_slab_eV": 2.82, "largest_move_of_an_atom_of_the_slab_Å": 1.1}}, "least_energy_of_a_particle_that_could_give_the_kick": {"about": "By the kinematics of one elastic head-on collision, from the r²SCAN threshold. They hold only for one direct hit from behind the atom, as by an electron that has crossed a thin foil, and aren't thresholds for a plasma's ions.", "an_ion_eV": {"He": 236.0, "Ne": 55.4, "Ar": 33.9, "Kr": 23.3, "Xe": 20.7}, "an_electron_keV": 883.0}, "tests_of_the_method": {"The frozen removal energy in r²SCAN on a shifted 2×2 mesh": {"eV": 25.59, "difference_eV": 0.02, "difference_%": 0.1}}, "structure": {"about": "In Å, with atoms counted from 0.", "cell": [[11.87, 0.0, 0.0], [-4.945, 11.033, 0.0], [0.0, 0.0, 23.0]], "symbols": ["O", "O", "O", "O", "O", "O", "O", "O", "O", "Hf", "Hf", "Hf", "O", "O", "O", "Hf", "Hf", "Hf", "Hf", "Hf", "Hf", "O", "O", "O", "Hf", "Hf", "Hf", "O", "O", "O", "O", "O", "O", "O", "O", "O", "O", "O", "O", "O", "O", "O", "O", "O", "O", "Hf", "Hf", "Hf", "O", "O", "O", "Hf", "Hf", "Hf", "Hf", "Hf", "Hf", "O", "O", "O", "Hf", "Hf", "Hf", "O", "O", "O", "O", "O", "O", "O", "O", "O", "O", "O", "O", "O", "O", "O", "O", "O", "O", "Hf", "Hf", "Hf", "O", "O", "O", "Hf", "Hf", "Hf", "Hf", "Hf", "Hf", "O", "O", "O", "Hf", "Hf", "Hf", "O", "O", "O", "O", "O", "O", "O", "O", "F", "F"], "positions": [[-3.286, 10.529, 2.0], [2.319, 6.852, 2.0], [7.924, 3.174, 2.0], [4.985, 4.093, 2.448], [10.59, 0.416, 2.448], [-0.62, 7.771, 2.448], [4.385, 0.5, 2.553], [5.045, 7.855, 2.553], [-1.22, 4.177, 2.553], [-1.768, 9.662, 2.904], [3.837, 5.984, 2.904], [9.442, 2.306, 2.904], [2.559, 4.306, 2.949], [8.164, 0.628, 2.949], [-3.046, 7.983, 2.949], [3.79, 2.556, 3.16], [4.451, 9.911, 3.16], [-1.815, 6.234, 3.16], [0.645, 3.773, 3.445], [6.25, 0.095, 3.445], [6.91, 7.45, 3.445], [1.771, 1.988, 3.136], [2.431, 9.343, 3.136], [8.036, 5.665, 3.136], [0.579, 0.316, 3.425], [1.239, 7.671, 3.425], [6.844, 3.994, 3.425], [5.826, 2.098, 3.943], [6.486, 9.454, 3.943], [0.221, 5.776, 3.943], [0.09, 9.564, 4.154], [5.695, 5.886, 4.154], [-0.571, 2.208, 4.154], [-2.697, 10.416, 4.492], [2.908, 6.738, 4.492], [8.513, 3.06, 4.492], [3.738, 2.901, 5.114], [4.394, 10.26, 5.131], [-1.863, 6.575, 5.126], [1.03, 3.854, 5.49], [6.641, 0.176, 5.495], [7.298, 7.541, 5.49], [0.232, 0.272, 5.727], [0.897, 7.633, 5.73], [6.482, 3.944, 5.726], [5.503, 2.021, 6.034], [6.135, 9.391, 6.023], [-0.12, 5.703, 6.022], [4.217, 0.424, 6.165], [4.874, 7.793, 6.18], [-1.385, 4.111, 6.204], [0.376, 9.604, 6.267], [5.987, 5.925, 6.275], [-0.307, 2.253, 6.275], [-2.656, 10.877, 6.462], [2.943, 7.236, 6.495], [8.519, 3.532, 6.489], [-1.564, 9.027, 6.576], [4.052, 5.354, 6.598], [9.649, 1.677, 6.556], [2.779, 3.773, 6.701], [8.364, 0.111, 6.769], [-2.844, 7.426, 6.736], [1.759, 1.829, 7.036], [2.432, 9.212, 7.057], [8.038, 5.518, 7.02], [1.621, 5.611, 7.253], [7.229, 1.929, 7.267], [-3.983, 9.283, 7.266], [4.435, 2.813, 7.595], [5.185, 10.257, 7.635], [-1.075, 6.571, 7.626], [0.422, 10.126, 8.267], [6.059, 6.516, 8.247], [-0.234, 2.725, 8.306], [-2.37, 10.955, 8.576], [3.228, 7.257, 8.6], [8.901, 3.559, 8.568], [2.416, 3.687, 8.795], [8.045, 0.061, 8.868], [-3.164, 7.368, 8.822], [1.509, 1.724, 9.177], [2.098, 9.168, 9.327], [7.658, 5.457, 9.346], [0.287, 0.146, 9.636], [0.896, 7.48, 9.606], [6.388, 3.869, 9.171], [1.998, 5.686, 9.298], [7.627, 2.086, 9.449], [-3.578, 9.365, 9.307], [4.471, 3.269, 9.536], [5.17, 10.597, 9.593], [-1.113, 6.913, 9.58], [5.703, 1.562, 9.889], [6.405, 8.849, 9.867], [0.11, 5.118, 9.85], [-0.488, 10.865, 9.856], [5.09, 7.184, 9.827], [-1.315, 3.488, 9.81], [-1.705, 8.995, 10.17], [3.871, 5.287, 10.161], [9.711, 1.553, 10.092], [3.251, 1.696, 10.263], [3.953, 9.051, 10.28], [-2.299, 5.385, 10.231], [1.01, 9.99, 10.746], [6.553, 6.237, 10.744], [8.07, 3.247, 11.038], [0.396, 2.613, 10.759]], "held_atoms": [0, 1, 2, 3, 4, 5, 6, 7, 8, 9, 10, 11, 12, 13, 14, 15, 16, 17, 18, 19, 20, 21, 22, 23, 24, 25, 26, 27, 28, 29, 30, 31, 32, 33, 34, 35], "kicked_atoms": [98], "direction_of_the_kick": [0, 0, 1], "moves_of_over_0.2_Å_by_the_end_of_the_trial_at_21.29_eV": {"O 48": [0.11, 0.04, 0.16], "O 49": [0.1, -0.04, 0.37], "Hf 51": [0.11, -0.09, 0.16], "Hf 61": [0.1, -0.06, -0.19], "O 64": [0.13, 0.08, 0.23], "O 65": [0.06, 0.01, -0.44], "O 69": [0.19, 0.17, 0.06], "O 72": [0.06, -0.22, 0.17], "O 73": [0.07, -0.68, 0.29], "O 74": [-0.02, -0.63, 0.07], "O 77": [-0.6, 0.15, 0.05], "O 79": [0.41, 0.26, 0.44], "Hf 82": [0.01, -0.21, 0.21], "Hf 83": [-0.09, -0.26, 0.59], "O 84": [0.02, -0.2, 0.3], "O 86": [0.02, -0.34, 1.05], "Hf 88": [-0.28, -0.16, -0.3], "Hf 91": [0.19, -0.22, -0.09], "Hf 92": [-0.09, -0.24, -0.12], "O 93": [-0.2, -0.24, -0.36], "O 94": [-0.06, -0.27, -0.49], "Hf 96": [0.03, -0.26, 0.14], "Hf 97": [-0.07, -0.3, 0.02], "Hf 98": [-2.29, 0.95, 5.23], "O 101": [-1.83, 1.29, 4.36], "O 102": [-0.12, 0.01, 0.25], "O 104": [-0.22, 0.23, 0.27], "O 105": [0.04, -0.14, 0.18], "O 106": [-0.16, -0.03, 0.28], "F 107": [-1.52, 2.1, 4.76], "F 108": [-3.76, 3.88, 4.19]}}, "run_times": ["r²SCAN relaxation in VASP (109 atoms): 504 s on 32 vCPUs (Intel Xeon).", "single point in VASP (r²SCAN), 11 runs (104 to 109 atoms): 157 to 1,450 s each on 32 vCPUs (AMD EPYC, Intel Xeon).", "single points of a free atom or molecule in VASP, in several spin states (r²SCAN), 8 runs (1 to 5 atoms): 64 to 712 s each on 16 vCPUs (AMD EPYC, Intel Xeon).", "a leg of a r²SCAN trajectory in VASP, 29 runs (109 atoms): 127 to 5,371 s each on 32 vCPUs (AMD EPYC, Intel Xeon).", "single points in VASP (r²SCAN, r²SCAN+rVV10, PBEsol, RPBE), 2 runs (108 to 109 atoms): 165 to 924 s each on 32 vCPUs (AMD EPYC).", "single points of a free atom or molecule in VASP, in several spin states (r²SCAN, r²SCAN+rVV10, PBEsol, RPBE) (1 atoms): 642 s on 16 vCPUs (AMD EPYC).", "r²SCAN single point in VASP, with Bader's charges by critic2 (109 atoms): 165 s on 32 vCPUs (Intel Xeon).", "single points in VASP (r²SCAN, HSE06), 2 runs (108 to 109 atoms): 910 to 3,872 s each on 32 vCPUs (AMD EPYC).", "single points of a free atom or molecule in VASP, in several spin states (r²SCAN, HSE06) (1 atoms): 798 s on 16 vCPUs (Intel Xeon)."]}